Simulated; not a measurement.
{"formula": "K3(SeO4)F", "space_group": "I4/mcm", "property": "phonon spectrum", "method": {"name": "harmonic phonons by finite displacements in r²SCAN", "program": "The DFT code for the forces and phonopy 4.13 for the interpolation, with our own scripts for the force constants and sums", "known_error": "In our tests of r²SCAN on insulators without moments, the highest optical frequency at Γ, without any longitudinal shift, was typically 1.3% from the measured one (91 crystals) and the entropy at 298 K 1.2% (62), with nine in ten within about 6 and 4%, but one soft polar mode was 30% too low."}, "notes": ["The force constants are from frozen waves at 4 distinct wavevectors, on a superlattice that is at least 14 Å across.", "The LO–TO splitting is from Born charges and ε∞ found by perturbation theory with r²SCAN.", "The optical frequencies at Γ are without the shift of the longitudinal modes.", "The sums over the modes are given whether or not the crystal survives to each temperature, and leave out anharmonicity and thermal expansion.", "An instability between the calculated wavevectors could be missed, as could a weak one to a uniform strain.", "The Debye temperature is that of a Debye spectrum with the same mean frequency, and can lie far from the usual one, which rests on the sound waves.", "The dispersion's lines are in the reciprocal axes of the conventional cell, and run from Γ up to the wave that doubles the primitive cell. A point with * is interpolated, which is least sure for the lowest branches, and can make a real mode imaginary. At ζ = 0 the longitudinal modes have their shift for that direction.", "Wavevectors q are in the reciprocal axes of the conventional cell.", "The remaining notes are on the crystal's structure and ground state.", "The gap in r²SCAN is typically 20 to 30% too narrow, by our tests."], "caution": "Some of these results are doubtful; see the notes after them.", "values": {"has_imaginary_modes": null, "highest_frequency_cm-1": 918, "optical_frequencies_at_gamma_cm-1": [57, 57, 63, 63, 66, 73, 84, 87, 100, 100, 100, 105, 105, 106, 116, 116, 127, 128, 128, 128, 131, 136, 149, 149, 150, 150, 164, 173, 182, 199, 199, 212, 212, 306, 326, 327, 356, 398, 398, 406, 406, 410, 423, 850, 850, 871, 871, 880, 880, 880, 888], "highest_longitudinal_frequency_at_gamma_cm-1": 918, "frequencies_at_zone_boundary_cm-1": {"q = (0, 0, 1)": [19, 43, 43, 72, 72, 76, 78, 78, 87, 89, 89, 89, 106, 110, 110, 111, 116, 116, 117, 130, 130, 133, 133, 134, 134, 135, 142, 145, 145, 168, 175, 199, 199, 206, 217, 217, 306, 327, 336, 358, 395, 395, 409, 409, 410, 431, 850, 851, 864, 864, 882, 890, 890, 918], "q = (1/2, 1/2, 0)": [35, 42, 50, 56, 71, 74, 79, 79, 84, 86, 86, 93, 96, 102, 107, 111, 113, 116, 122, 130, 130, 133, 137, 143, 145, 147, 149, 153, 153, 158, 165, 168, 198, 201, 216, 241, 309, 310, 336, 346, 394, 396, 410, 416, 422, 427, 850, 850, 864, 873, 882, 885, 897, 903], "q = (1/2, 0, 1/2)": [50, 50, 59, 59, 63, 63, 79, 79, 92, 92, 101, 101, 104, 104, 110, 110, 113, 113, 114, 114, 131, 131, 133, 133, 139, 139, 146, 146, 159, 159, 170, 170, 206, 206, 223, 223, 313, 313, 341, 341, 402, 402, 412, 412, 421, 421, 850, 850, 873, 873, 885, 885, 897, 897]}, "dispersion_cm-1": {"(ζ, 0, 0)": {"ζ = 0": [0, 0, 0, 57, 57, 63, 63, 66, 73, 84, 87, 99, 100, 100, 105, 106, 114, 116, 118, 127, 128, 128, 128, 131, 136, 149, 150, 150, 164, 168, 173, 182, 199, 209, 212, 246, 306, 326, 327, 356, 398, 406, 406, 410, 423, 423, 850, 850, 871, 880, 880, 880, 888, 906], "ζ = 1/2*": [48, 55, 58, 62, 64, 70, 74, 79, 91, 94, 96, 97, 99, 106, 107, 108, 111, 112, 115, 119, 131, 131, 133, 134, 139, 140, 142, 148, 156, 166, 167, 170, 204, 207, 214, 233, 312, 314, 337, 347, 400, 402, 409, 412, 418, 426, 850, 850, 869, 877, 882, 884, 898, 899], "ζ = 1": [19, 43, 43, 72, 72, 76, 78, 78, 87, 89, 89, 89, 106, 110, 110, 111, 116, 116, 117, 130, 130, 133, 133, 134, 134, 135, 142, 145, 145, 168, 175, 199, 199, 206, 217, 217, 306, 327, 336, 358, 395, 395, 409, 409, 410, 431, 850, 851, 864, 864, 882, 890, 890, 918]}, "(ζ, ζ, 0)": {"ζ = 0": [0, 0, 0, 57, 57, 63, 63, 66, 73, 84, 87, 99, 100, 100, 105, 106, 114, 116, 118, 127, 128, 128, 128, 131, 136, 149, 150, 150, 164, 168, 173, 182, 199, 209, 212, 246, 306, 326, 327, 356, 398, 406, 406, 410, 423, 423, 850, 850, 871, 880, 880, 880, 888, 906], "ζ = 1/4*": [34, 44, 46, 60, 61, 67, 70, 73, 83, 89, 90, 97, 99, 102, 103, 109, 110, 117, 119, 122, 125, 129, 135, 139, 142, 144, 147, 155, 159, 160, 167, 172, 199, 209, 213, 244, 308, 317, 332, 352, 398, 400, 411, 412, 419, 428, 850, 850, 871, 872, 883, 883, 891, 906], "ζ = 1/2": [35, 42, 50, 56, 71, 74, 79, 79, 84, 86, 86, 93, 96, 102, 107, 111, 113, 116, 122, 130, 130, 133, 137, 143, 145, 147, 149, 153, 153, 158, 165, 168, 198, 201, 216, 241, 309, 310, 336, 346, 394, 396, 410, 416, 422, 427, 850, 850, 864, 873, 882, 885, 897, 903]}, "(0, 0, ζ)": {"ζ = 0": [0, 0, 0, 57, 57, 63, 63, 66, 73, 84, 99, 100, 100, 105, 105, 106, 110, 116, 116, 128, 128, 128, 128, 131, 136, 149, 149, 150, 150, 173, 182, 199, 199, 212, 212, 228, 306, 326, 327, 356, 398, 398, 406, 406, 423, 430, 850, 850, 871, 871, 880, 880, 888, 918], "ζ = 1/2*": [39, 39, 51, 56, 56, 58, 68, 68, 74, 83, 102, 102, 106, 106, 106, 107, 112, 112, 112, 130, 130, 131, 131, 133, 139, 143, 143, 148, 148, 173, 176, 199, 199, 215, 215, 218, 306, 327, 331, 357, 397, 397, 408, 408, 417, 431, 850, 851, 867, 867, 885, 886, 886, 918], "ζ = 1": [19, 43, 43, 72, 72, 76, 78, 78, 87, 89, 89, 89, 106, 110, 110, 111, 116, 116, 117, 130, 130, 133, 133, 134, 134, 135, 142, 145, 145, 168, 175, 199, 199, 206, 217, 217, 306, 327, 336, 358, 395, 395, 409, 409, 410, 431, 850, 851, 864, 864, 882, 890, 890, 918]}}, "density_of_states": {"bin_width_cm-1": 50, "percent_of_modes": [3, 19, 29, 9, 7, 0, 7, 3, 9, 0, 0, 0, 0, 0, 0, 0, 0, 13, 2]}, "mean_frequency_cm-1": 280, "mean_frequency_by_element_cm-1": {"K": 126, "Se": 332, "O": 410, "F": 174}, "debye_temperature_of_the_mean_frequency_K": 538, "widest_gap_cm-1": 419, "branch_groups": [{"branches": 36, "range_cm-1": [0, 246], "kinetic_energy_percent": {"K": 50, "O": 24, "F": 17}}, {"branches": 4, "range_cm-1": [306, 358], "kinetic_energy_percent": {"O": 99}}, {"branches": 6, "range_cm-1": [394, 431], "kinetic_energy_percent": {"O": 77, "Se": 22}}, {"branches": 2, "range_cm-1": [850, 851], "kinetic_energy_percent": {"O": 100}}, {"branches": 6, "range_cm-1": [864, 918], "kinetic_energy_percent": {"O": 79, "Se": 21}}], "zero_point_energy_meV_per_atom": 52.2, "vibrational_free_energy_meV_per_atom": {"50 K": 52, "100 K": 48, "200 K": 30, "298 K": 3, "600 K": -117, "1000 K": -333}, "vibrational_entropy_J_per_K_mol_atoms": {"50 K": 3.9, "100 K": 11.1, "200 K": 22.2, "298 K": 30.0, "600 K": 45.5, "1000 K": 57.7}, "isochoric_heat_capacity_J_per_K_mol_atoms": {"50 K": 7.3, "100 K": 13.5, "200 K": 18.4, "298 K": 20.6, "600 K": 23.4, "1000 K": 24.3}, "isochoric_specific_heat_at_298_K_J_per_g_K": 0.664, "mean_on_site_force_constant_N_per_m": {"K": 40, "Se": 977, "O": 252, "F": 37}, "rms_displacement_along_one_axis_at_298_K_Å": null, "rms_displacement_along_one_axis_at_0_K_Å": null, "rms_displacement_by_axis_at_298_K_Å": null}, "structure": {"cell": {"a": 7.282, "c": 11.429}, "sites": [["K", "4a", 0, 0, 0.25], ["K", "8h", 0.1875, 0.6875, 0], ["Se", "4b", 0, 0.5, 0.25], ["O", "16l", 0.1286, 0.6286, 0.3356], ["F", "4c", 0, 0, 0]], "relaxed_in": "r²SCAN", "starting_structure": "a calculated one from the Materials Project"}, "ground_state": {"method": "r²SCAN", "program": "dft", "energy_above_hull_meV_per_atom": 0, "magnetic_order": "none"}, "notes_on_the_results": {"notes": ["The zone's boundary is listed only where a wave doubles the cell. The softest mode there has 74% of its kinetic energy on O and 26% on F.", "A mode at Γ or on the zone's boundary is too soft, beside the calculation's noise, to be sure of its frequency or that it's real, so the displacements are unsettled and may be far off, and the sums at 50 to 200 K are less sure than the rest."]}, "run_times": {"this_property": ["r²SCAN single point (18 atoms, 4×4×4 k-mesh): 17 s on 4 vCPUs (AMD EPYC).", "r²SCAN single point, 41 runs: from 10 s (18 atoms, 4×4×4 k-mesh) to 26 s (36 atoms, 32 k-points) on 16 vCPUs (AMD EPYC), summing to 13 min.", "r²SCAN DFPT permittivity and Born charges with their ground state (18 atoms, 32 k-points, further k-points of its own for the field's response): 10 s on 16 vCPUs (AMD EPYC).", "phonopy, phonon spectrum and thermal properties from given force constants (18 atoms): 4 s on 4 vCPUs (AMD EPYC).", "phonopy, phonon density of states from given force constants (18 atoms): 3 s on 4 vCPUs (AMD EPYC).", "phonopy, phonon dispersion from given force constants (18 atoms): 2 s on 4 vCPUs (AMD EPYC).", "Together these used 3.6 vCPU-hours."]}}